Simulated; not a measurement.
{"formula": "Co0.75Zn0.25Pt", "space_group": "P4/mmm", "property": "random alloy", "of": {"alloy": "Co1-xZnxPt", "x": 0.25}, "method": {"name": "r²SCAN on a special quasirandom cell of 64 atoms, at 0 K and without the entropy of mixing", "program": "The DFT code, and icet 4.0 for the arrangement", "known_error": "We have no test on such alloys, and in our tests on eight alloys of two metals, the mixing energy missed the measured or fitted one by 17 meV per atom on average, and by 48 in Cu–Au."}, "notes": ["The cell's spins were started in the ferromagnetic order that was found for CoPt. No other start was tried, so a lower state may exist, and a real alloy's spins may be disordered. The mixing energy is taken from each end member's own lowest state, which for PtZn has no moments.", "In our tests on metals, r²SCAN made strong magnets' moments 14% too large on average, and gave moments to many that have no magnetic order, which can also shift a mixing energy.", "Spin–orbit coupling is left out, though it is strong on Pt, and can change or remove the moments, and with them the order and any gap.", "The distances are means over each shared site's 12 nearest atoms.", "The formation energy is relative to ferromagnetic fcc Co (lower in r²SCAN than its usual form), hcp Zn and fcc Pt.", "r²SCAN puts the magnetic metals Cr, Fe and Co too low in energy beside many of their compounds, so one that has been made can seem unstable, most of all where that element is among its competing phases. In our tests, the formation energies of CoSb, Co₂P, Zr₂Co, HfCo₂, FeGe, FeSi and Cr₃Si lay about 0.1 to 0.2 eV per atom above measured ones, but those of Pt's alloys with Cr or Fe (CrPt₃, FePt, FePt₃ and Fe₃Pt) lay about as far below."], "structure": {"cell": {"a": 2.737, "c": 3.645}, "sites": [[{"Co": 0.75, "Zn": 0.25}, "1a", 0, 0, 0], ["Pt", "1d", 0.5, 0.5, 0.5]], "relaxed_in": "r²SCAN", "starting_structure": "one between the relaxed CoPt and PtZn, both begun in the structure of CoPt, which is a measured one from the Crystallography Open Database"}, "values": {"mixing_energy_meV_per_atom": 22.1, "interaction_parameter_eV_per_shared_site": 0.236, "formation_energy_eV_per_atom": -0.238, "net_spin_moment_μB_per_atom": 0.93, "mean_sizes_of_spin_moments_in_atomic_spheres_μB": {"Co": 2.21, "Pt": 0.29}, "density_g_per_cm3": 15.55, "volume_Å3_per_atom": 13.65, "volume_above_vegards_law_percent": 0.6, "mean_nearest_neighbour_distances_Å": {"Co–Co": 2.69, "Co–Zn": 2.81, "Co–Pt": 2.66, "Zn–Zn": 2.78, "Zn–Pt": 2.66}}, "ground_state": {"method": "r²SCAN", "program": "dft", "energy_above_hull_meV_per_atom": 24}, "notes_on_the_results": {"notes": ["The mixing energy takes the end members on the cell's own k-points, and would be 22.1 meV per atom with them on their usual meshes. In our tests on small cells of metals, the k-points left errors of up to 4 meV per atom in the mixing energy.", "The structure is the supercell's average, in CoPt's symmetry, and the atoms lie up to 0.20 Å from its sites. A learned potential took the relaxation's first steps, and DFT finished it."]}, "run_times": {"this_property": ["r²SCAN single point, 15 runs: from 3 s (2 atoms, 2,704 k-points, light settings) to 29 s (4 atoms, 1,600 k-points, spin-polarised, light settings) on 4 vCPUs, summing to 2.8 min.", "r²SCAN single point (8 atoms, 676 k-points, spin-polarised, light settings): 11 s on 16 vCPUs (Intel Xeon).", "r²SCAN relaxation, 6 runs (spin-polarised): from 10 s (4 atoms, 686 k-points, 6 steps) to 31 s (2 atoms, 7,776 k-points, 4 steps) on 4 vCPUs, summing to 1.9 min.", "r²SCAN relaxation (4 atoms, 3,888 k-points, spin-polarised, 5 steps): 15 s on 16 vCPUs (Intel Xeon).", "r²SCAN single point (2 atoms, 2,704 k-points, spin-polarised, light settings): 28 s on 4 vCPUs (Intel Xeon).", "r²SCAN single point with band energies (2 atoms, 7,776 k-points, bands at 643 k-points, spin-polarised): 34 s on 4 vCPUs (Intel Xeon Platinum 8488C).", "r²SCAN single point with density of states (2 atoms, 5,324 k-points, spin-polarised): 14 s on 4 vCPUs (Intel Xeon 6975P-C).", "r²SCAN+SOC single point with density of states (2 atoms, 5,324 k-points): 73 s on 4 vCPUs (AMD EPYC 9R45).", "The learned potential PET-MAD, first guess at the structure, which DFT may not use (2 atoms): 9 s on 4 vCPUs (AMD EPYC).", "r²SCAN single point, 6 runs (2 atoms): from 3 s (288 k-points, spin-polarised) to 22 s (3,840 k-points) on 4 vCPUs, summing to 49 s.", "r²SCAN single point, 2 runs (spin-polarised): 19 s (2 atoms, 3,840 k-points) and 16 min (64 atoms, 120 k-points) on 16 vCPUs (AMD EPYC).", "r²SCAN relaxation, 4 runs (2 atoms): from 4 s (1,134 k-points, 4 steps) to 17 s (7,436 k-points, 6 steps) on 4 vCPUs, summing to 40 s.", "r²SCAN relaxation (64 atoms, 48 k-points, spin-polarised, 5 steps): 19 min on 16 vCPUs (AMD EPYC).", "r²SCAN single point with band energies (2 atoms, 1,536 k-points, bands at 580 k-points): 9 s on 4 vCPUs (Intel Xeon).", "The learned potential PET-OMat, relaxations of the shaken end members, with the choice of their supercell (64 atoms): 19 s on 4 vCPUs (AMD EPYC).", "icet and the learned potential PET-OMat, search for a special quasirandom structure, and its relaxation to start DFT from (64 atoms): 28 s on 4 vCPUs (AMD EPYC).", "Together these used 10 vCPU-hours.", "Of these, the runs added for a random alloy's supercell (methods run: r²SCAN, a learned potential) used 10 vCPU-hours.", "A calculation may also rest on runs that weren't added for it.", "Its runs, timed or not, include those on its pure end members."]}}